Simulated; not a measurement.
{"formula": "Cs4KLiFe2F12", "space_group": "R-3m", "property": "vacancy", "of": {"defect": "Cs vacancy", "site": ["Cs", "6c", 0, 0, 0.2855], "charge": 0}, "method": {"name": "r²SCAN+U (U = 2.5 eV on Fe) supercell, relaxed in a fixed cell", "program": "dft", "known_error": ""}, "notes": ["It is in an antiferromagnetic supercell of 60 atoms that repeats every 10.9 Å.", "In the compound the chemical potential of Cs is at most its element's, and wherever it is lower, the vacancy costs less by as much.", "Only the neutral defect was calculated, though in a crystal with a gap a charged one may cost less.", "An element's sites are numbered in the order in which the structure lists them.", "The remaining notes are on the crystal's structure and ground state.", "In our tests on five chlorides and bromides, the gap in r²SCAN with a U was up to 1.5 eV too narrow. We have tested no fluoride, whose gap may be several eV too narrow.", "r²SCAN+U can choose the wrong magnetic order, or give one to a crystal that really has none."], "caution": "The crystal's structure or ground state is in some doubt; see the notes after the results.", "structure": {"cell": {"a": 6.344, "c": 30.877}, "sites": [["Cs", "6c", 0, 0, 0.1333], ["Cs", "6c", 0, 0, 0.2855], ["K", "3a", 0, 0, 0], ["Li", "3b", 0, 0, 0.5], ["Fe", "6c", 0, 0, 0.4159], ["F", "18h", 0.1384, 0.8616, 0.4565], ["F", "18h", 0.1457, 0.8543, 0.6184]], "relaxed_in": "r²SCAN+U (U = 2.5 eV on Fe)", "starting_structure": "a calculated one from the Materials Project"}, "values": {"formation_energy_with_its_atom_put_in_its_element_eV": 6.36, "element_as": "bcc Cs (space group Im-3m)", "change_of_net_moment_muB": 1.0}, "ground_state": {"method": "r²SCAN+U", "program": "dft", "energy_above_hull_meV_per_atom": 0, "magnetic_order": "antiferromagnetic", "kind_of_order_is_decided_in_this_method": false}, "notes_on_the_results": {"notes": ["Of the sites that DFT relaxed, the cheapest is Cs2.", "Relaxing moves the nearest atoms: 12 F by between 0.14 Å inwards and 0.30 Å outwards.", "The crystal's gap in r²SCAN+U is 4.02 eV, and the vacancy leaves 3.0 empty states in it, about 2.2 eV above the valence band, and 1.0 empty states in it, about 3.0 eV above the valence band, and 1.0 empty states in it, about 3.6 eV above the valence band, and 1.0 empty states about 0.2 eV above the valence band.", "If Cs's charge in the crystal is +1, as was assumed, its vacancy leaves one hole. A U can hold it on single atoms, so relaxations were started with it on chosen atoms, and with none chosen. In the lowest, it goes partly to 1 Fe at 3.8 Å from the empty site. The moment within that atom's sphere is 3.3 μB, against 4.1 in the crystal. Of the three starts, two ended in that state. The start on 1 Fe at 3.8 Å ended with it on no single atom with a U, 0.02 eV higher. No start put a hole on an anion. Other placements may be lower.", "A learned potential (PET-OMat) gave DFT its first guesses, and found no other low minimum by pushing the atoms around this vacancy. Also relaxed: Cs1, 0.16 eV higher (its largest move is F's 0.24 Å).", "The remaining notes are on the crystal's structure and ground state.", "The magnetic order is undecided, since the lowest states are too close to rank with confidence.", "The gap depends on the order: in r²SCAN+U and on the same k-points, another state, with a net moment of 10.0 μB per formula unit, has a gap that is 0.08 eV narrower."]}, "run_times": {"this_property": ["The learned potential PET-OMat, relaxations of a supercell with a vacancy (59 atoms, 2 defect positions): 59 s on 16 vCPUs (AMD EPYC).", "r²SCAN+U relaxation in a fixed cell, 7 runs (6 k-points, spin-polarised): from 48 s (60 atoms, 6 steps) to 5.1 min (59 atoms, 21 steps) on 16 vCPUs (AMD EPYC), summing to 17 min.", "r²SCAN+U single point, 2 runs (20 atoms, spin-polarised): 28 s (18 k-points) and 54 s (60 k-points) on 4 vCPUs (AMD EPYC).", "r²SCAN+U single point (59 atoms, 20 k-points, spin-polarised): 71 s on 16 vCPUs (AMD EPYC).", "Together these used 5.1 vCPU-hours.", "Its runs, timed or not, include those on the perfect crystal, but not any shared ones behind its element's energy."]}}